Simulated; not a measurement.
{"formula": "CaMg14ZnO16", "space_group": "P4/mmm", "property": "infrared spectrum", "method": {"name": "r²SCAN, from the harmonic vibrations at Γ and the Born charges", "program": "dft", "known_error": "In our tests of r²SCAN on 200 measured infrared and Raman lines of 41 crystals, half of the frequencies were within 1.6% and nine in ten within 7%, soft ones worst, but no intensity was compared with a measurement."}, "notes": ["Only a few kinds of bond are examined in naming a mode's motion, so it may also stretch others.", "The lines are at their harmonic, transverse frequencies. Stability away from Γ wasn't calculated. Intensities are areas, averaged over directions and for a mole of the formula as it's written. A relative one has the largest as 100, and is null where symmetry forbids the line. Brackets give the direction of the field that is absorbed. Only the main shares of the kinetic energy are given.", "The remaining notes are on the crystal's structure and ground state.", "The gap in r²SCAN is typically 20 to 30% too narrow, by our tests."], "caution": "Some of these results are doubtful; see the notes after them.", "values": {"infrared_active_lines": 30, "strongest_line_cm-1": 342, "its_intensity_km_per_mol": 5502, "total_intensity_km_per_mol": 19617, "highest_polar_longitudinal_frequency_cm-1": 730, "lines": [{"frequency_cm-1": 149, "symmetry": "A2u (∥ c)", "relative_intensity": 0, "raman_active": false, "kinetic_energy": "Zn 73%"}, {"frequency_cm-1": 170, "symmetry": "Eu (⊥ c)", "relative_intensity": 1, "raman_active": false, "kinetic_energy": "Zn 72%, Mg 16%"}, {"frequency_cm-1": 206, "symmetry": "Eu (⊥ c)", "relative_intensity": 4, "raman_active": false, "kinetic_energy": "Mg 45%, Ca 28%, O 19%"}, {"frequency_cm-1": 210, "symmetry": "B2g", "relative_intensity": null, "raman_active": true, "kinetic_energy": "Mg 70%, O 30%"}, {"frequency_cm-1": 211, "symmetry": "A2u (∥ c)", "relative_intensity": 2, "raman_active": false, "kinetic_energy": "Ca 39%, Mg 26%, O 22%"}, {"frequency_cm-1": 212, "symmetry": "Eg", "relative_intensity": null, "raman_active": true, "kinetic_energy": "Mg 75%, O 25%"}, {"frequency_cm-1": 215, "symmetry": "B2u", "relative_intensity": null, "raman_active": false, "kinetic_energy": "Mg 76%, O 24%"}, {"frequency_cm-1": 219, "symmetry": "A2g", "relative_intensity": null, "raman_active": false, "kinetic_energy": "Mg 77%, O 23%"}, {"frequency_cm-1": 242, "symmetry": "A2g", "relative_intensity": null, "raman_active": false, "kinetic_energy": "Mg 85%, O 15%"}, {"frequency_cm-1": 252, "symmetry": "B1g", "relative_intensity": null, "raman_active": true, "kinetic_energy": "Mg 94%"}, {"frequency_cm-1": 264, "symmetry": "Eu (⊥ c)", "relative_intensity": 3, "raman_active": false, "kinetic_energy": "Mg 60%, O 40%"}, {"frequency_cm-1": 281, "symmetry": "B2u", "relative_intensity": null, "raman_active": false, "kinetic_energy": "Mg 90%"}, {"frequency_cm-1": 284, "symmetry": "Eu (⊥ c)", "relative_intensity": 0, "raman_active": false, "kinetic_energy": "Mg 87%"}, {"frequency_cm-1": 294, "symmetry": "A2u (∥ c)", "relative_intensity": 0, "raman_active": false, "kinetic_energy": "Mg 93%"}, {"frequency_cm-1": 296, "symmetry": "Eu (⊥ c)", "relative_intensity": 13, "raman_active": false, "kinetic_energy": "Mg 54%, O 37%"}, {"frequency_cm-1": 304, "symmetry": "B1g", "relative_intensity": null, "raman_active": true, "kinetic_energy": "Mg 69%, O 31%"}, {"frequency_cm-1": 306, "symmetry": "Eu (⊥ c)", "relative_intensity": 0, "raman_active": false, "kinetic_energy": "Mg 52%, O 21%, Ca 20%"}, {"frequency_cm-1": 309, "symmetry": "Eg", "relative_intensity": null, "raman_active": true, "kinetic_energy": "Mg 96%"}, {"frequency_cm-1": 310, "symmetry": "B1u", "relative_intensity": null, "raman_active": false, "kinetic_energy": "Mg 97%"}, {"frequency_cm-1": 315, "symmetry": "A1g", "relative_intensity": null, "raman_active": true, "kinetic_energy": "Mg 72%, O 28%"}, {"frequency_cm-1": 319, "symmetry": "Eu (⊥ c)", "relative_intensity": 1, "raman_active": false, "kinetic_energy": "Mg 50%, O 50%"}, {"frequency_cm-1": 324, "symmetry": "A2u (∥ c)", "relative_intensity": 6, "raman_active": false, "kinetic_energy": "Mg 58%, O 21%, Ca 18%"}, {"frequency_cm-1": 325, "symmetry": "A2g", "relative_intensity": null, "raman_active": false, "kinetic_energy": "O 70%, Mg 30%", "motion": "stretches Mg–O"}, {"frequency_cm-1": 332, "symmetry": "A1g", "relative_intensity": null, "raman_active": true, "kinetic_energy": "Mg 98%"}, {"frequency_cm-1": 337, "symmetry": "B1g", "relative_intensity": null, "raman_active": true, "kinetic_energy": "Mg 97%"}, {"frequency_cm-1": 342, "symmetry": "A2u (∥ c)", "relative_intensity": 100, "raman_active": false, "kinetic_energy": "O 56%, Mg 44%", "motion": "stretches Mg–O"}, {"frequency_cm-1": 354, "symmetry": "Eg", "relative_intensity": null, "raman_active": true, "kinetic_energy": "Mg 99%"}, {"frequency_cm-1": 354, "symmetry": "B2g", "relative_intensity": null, "raman_active": true, "kinetic_energy": "Mg 88%"}, {"frequency_cm-1": 355, "symmetry": "B2u", "relative_intensity": null, "raman_active": false, "kinetic_energy": "Mg 99%"}, {"frequency_cm-1": 358, "symmetry": "Eu (⊥ c)", "relative_intensity": 85, "raman_active": false, "kinetic_energy": "O 49%, Mg 46%", "motion": "stretches Mg–O"}, {"frequency_cm-1": 363, "symmetry": "Eu (⊥ c)", "relative_intensity": 45, "raman_active": false, "kinetic_energy": "Mg 75%, O 25%"}, {"frequency_cm-1": 363, "symmetry": "B2u", "relative_intensity": null, "raman_active": false, "kinetic_energy": "O 76%, Mg 24%", "motion": "stretches Mg–O"}, {"frequency_cm-1": 368, "symmetry": "A2u (∥ c)", "relative_intensity": 3, "raman_active": false, "kinetic_energy": "O 77%, Mg 23%", "motion": "stretches Mg–O"}, {"frequency_cm-1": 370, "symmetry": "Eg", "relative_intensity": null, "raman_active": true, "kinetic_energy": "O 75%, Mg 25%", "motion": "stretches Mg–O"}, {"frequency_cm-1": 370, "symmetry": "A2g", "relative_intensity": null, "raman_active": false, "kinetic_energy": "Mg 85%"}, {"frequency_cm-1": 372, "symmetry": "B2g", "relative_intensity": null, "raman_active": true, "kinetic_energy": "O 56%, Mg 44%", "motion": "stretches Mg–O"}, {"frequency_cm-1": 381, "symmetry": "B1g", "relative_intensity": null, "raman_active": true, "kinetic_energy": "O 90%"}, {"frequency_cm-1": 383, "symmetry": "Eu (⊥ c)", "relative_intensity": 45, "raman_active": false, "kinetic_energy": "O 85%", "motion": "stretches Mg–O"}, {"frequency_cm-1": 389, "symmetry": "Eu (⊥ c)", "relative_intensity": 7, "raman_active": false, "kinetic_energy": "Mg 70%, O 15%"}, {"frequency_cm-1": 390, "symmetry": "A2u (∥ c)", "relative_intensity": 0, "raman_active": false, "kinetic_energy": "Mg 86%", "motion": "stretches Mg–O"}, {"frequency_cm-1": 396, "symmetry": "B2u", "relative_intensity": null, "raman_active": false, "kinetic_energy": "O 89%", "motion": "stretches Mg–O"}, {"frequency_cm-1": 407, "symmetry": "B2g", "relative_intensity": null, "raman_active": true, "kinetic_energy": "Mg 65%, O 35%", "motion": "stretches Mg–O"}, {"frequency_cm-1": 408, "symmetry": "Eu (⊥ c)", "relative_intensity": 8, "raman_active": false, "kinetic_energy": "O 79%, Mg 20%", "motion": "stretches Mg–O"}, {"frequency_cm-1": 408, "symmetry": "A2g", "relative_intensity": null, "raman_active": false, "kinetic_energy": "O 77%, Mg 23%", "motion": "stretches Mg–O"}, {"frequency_cm-1": 411, "symmetry": "Eg", "relative_intensity": null, "raman_active": true, "kinetic_energy": "O 96%", "motion": "stretches Mg–O"}, {"frequency_cm-1": 412, "symmetry": "A1g", "relative_intensity": null, "raman_active": true, "kinetic_energy": "Mg 72%, O 28%"}, {"frequency_cm-1": 414, "symmetry": "A2u (∥ c)", "relative_intensity": 0, "raman_active": false, "kinetic_energy": "O 92%", "motion": "stretches Mg–O"}, {"frequency_cm-1": 418, "symmetry": "Eu (⊥ c)", "relative_intensity": 0, "raman_active": false, "kinetic_energy": "Mg 66%, O 31%"}, {"frequency_cm-1": 422, "symmetry": "B1u", "relative_intensity": null, "raman_active": false, "kinetic_energy": "O 97%", "motion": "stretches Mg–O"}, {"frequency_cm-1": 440, "symmetry": "Eu (⊥ c)", "relative_intensity": 0, "raman_active": false, "kinetic_energy": "O 84%", "motion": "stretches Mg–O"}, {"frequency_cm-1": 448, "symmetry": "A2u (∥ c)", "relative_intensity": 0, "raman_active": false, "kinetic_energy": "O 98%"}, {"frequency_cm-1": 455, "symmetry": "A1g", "relative_intensity": null, "raman_active": true, "kinetic_energy": "O 84%, Mg 16%"}, {"frequency_cm-1": 461, "symmetry": "Eu (⊥ c)", "relative_intensity": 0, "raman_active": false, "kinetic_energy": "O 88%", "motion": "stretches Mg–O"}, {"frequency_cm-1": 469, "symmetry": "Eg", "relative_intensity": null, "raman_active": true, "kinetic_energy": "O 99%"}, {"frequency_cm-1": 471, "symmetry": "B2g", "relative_intensity": null, "raman_active": true, "kinetic_energy": "O 96%", "motion": "stretches Mg–O"}, {"frequency_cm-1": 482, "symmetry": "B2u", "relative_intensity": null, "raman_active": false, "kinetic_energy": "O 100%", "motion": "stretches Mg–O"}, {"frequency_cm-1": 488, "symmetry": "A2g", "relative_intensity": null, "raman_active": false, "kinetic_energy": "O 100%", "motion": "stretches Mg–O"}, {"frequency_cm-1": 495, "symmetry": "B1g", "relative_intensity": null, "raman_active": true, "kinetic_energy": "O 92%"}, {"frequency_cm-1": 517, "symmetry": "Eu (⊥ c)", "relative_intensity": 0, "raman_active": false, "kinetic_energy": "O 94%"}, {"frequency_cm-1": 524, "symmetry": "A2u (∥ c)", "relative_intensity": 0, "raman_active": false, "kinetic_energy": "O 95%"}, {"frequency_cm-1": 570, "symmetry": "Eu (⊥ c)", "relative_intensity": 4, "raman_active": false, "kinetic_energy": "O 73%, Mg 26%", "motion": "stretches Mg–O"}, {"frequency_cm-1": 577, "symmetry": "B2g", "relative_intensity": null, "raman_active": true, "kinetic_energy": "O 71%, Mg 29%", "motion": "stretches Mg–O"}, {"frequency_cm-1": 582, "symmetry": "Eu (⊥ c)", "relative_intensity": 16, "raman_active": false, "kinetic_energy": "O 80%, Mg 17%", "motion": "stretches Mg–O"}, {"frequency_cm-1": 600, "symmetry": "A1g", "relative_intensity": null, "raman_active": true, "kinetic_energy": "O 75%, Mg 25%"}, {"frequency_cm-1": 603, "symmetry": "Eu (⊥ c)", "relative_intensity": 1, "raman_active": false, "kinetic_energy": "O 73%, Mg 23%"}, {"frequency_cm-1": 641, "symmetry": "B1g", "relative_intensity": null, "raman_active": true, "kinetic_energy": "O 78%, Mg 22%"}, {"frequency_cm-1": 650, "symmetry": "A1g", "relative_intensity": null, "raman_active": true, "kinetic_energy": "O 83%, Mg 17%"}, {"frequency_cm-1": 659, "symmetry": "A2u (∥ c)", "relative_intensity": 8, "raman_active": false, "kinetic_energy": "O 79%, Ca 21%"}]}, "structure": {"cell": {"a": 8.498, "c": 4.274}, "sites": [["Ca", "1a", 0, 0, 0], ["Mg", "2f", 0, 0.5, 0], ["Mg", "4j", 0.2535, 0.2535, 0], ["Mg", "4m", 0.256, 0, 0.5], ["Mg", "4o", 0.2509, 0.5, 0.5], ["Zn", "1c", 0.5, 0.5, 0], ["O", "1b", 0, 0, 0.5], ["O", "1d", 0.5, 0.5, 0.5], ["O", "2e", 0, 0.5, 0.5], ["O", "4k", 0.2505, 0.2505, 0.5], ["O", "4l", 0.2636, 0, 0], ["O", "4n", 0.2497, 0.5, 0]], "relaxed_in": "r²SCAN", "starting_structure": "a calculated one from the Materials Project"}, "ground_state": {"method": "r²SCAN", "program": "dft", "energy_above_hull_meV_per_atom": 42, "magnetic_order": "none"}, "notes_on_the_results": {"notes": ["By symmetry, the optical modes are 6A1g + 6B1g + 6B2g + 6Eg, seen in Raman spectra alone; 11A2u + 19Eu, seen in infrared spectra alone; and 6A2g + 2B1u + 6B2u, seen in neither.", "The second strongest line, at 358 cm⁻¹, is 85% as strong as the strongest, so a small error could make them change places.", "The Born charges, as means over directions and each element's atoms, are 2.32 for Ca, 2.01 for Mg, 2.24 for Zn and −2.04 for O."]}, "run_times": {"this_property": ["r²SCAN DFPT Γ-point phonons, permittivity and Born charges with their ground state (32 atoms, 32 k-points, further k-points of its own for the field's response): 53 s on 16 vCPUs (AMD EPYC)."]}}